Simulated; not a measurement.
{"formula": "Ti2Pd2Cu3", "space_group": "C2/m", "property": "electric field gradients and quadrupole couplings", "method": {"name": "r²SCAN", "program": "our DFT code", "known_error": "In our tests on 74 crystals, 83 quadrupole couplings of various elements lay typically 10% from the measured ones, and within 25% four times in five, though small ones can be far off."}, "notes": ["The gradients are for atoms at rest. Vzz is the tensor's principal value of largest size. A coupling is the size of eQVzz/h, for the isotope's tabulated quadrupole moment Q (Stone, IAEA, INDC(NDS)-0833, 2021). A site's number counts its element's sites in the structure's order.", "The gradient at Pd is what is left of large parts that cancel. In our repeats of gradients over 0.3 × 10²¹ V/m² that passed our other checks, our DFT code's and VASP's sizes differed by over a quarter at 3 of 36 sites of Pd and 12 of 55 of Pt."], "caution": "Some of these results are doubtful; see the notes after them.", "structure": {"cell": {"a": 8.658, "b": 3.513, "c": 6.376, "beta": 96.46}, "sites": [["Ti", "4i", 0.4176, 0, 0.2803], ["Pd", "4i", 0.1366, 0, 0.4109], ["Cu", "2a", 0, 0, 0], ["Cu", "4i", 0.2948, 0, 0.8782]], "relaxed_in": "r²SCAN", "starting_structure": "a calculated one from the Alexandria database"}, "values": {"sites": {"Ti": {"Vzz_1e21_V_per_m2": 1.42, "asymmetry": 0.2, "isotope": "49Ti", "quadrupole_coupling_size_MHz": 8.5, "highest_NQR_line_MHz": 1.81}, "Pd": {"Vzz_1e21_V_per_m2": -3.43, "asymmetry": 0.93, "isotope": "105Pd", "quadrupole_coupling_size_MHz": 54.7, "highest_NQR_line_MHz": 14.6}, "Cu1": {"Vzz_1e21_V_per_m2": 1.1, "asymmetry": 0.58, "Vzz_axis": "at 80° to its shortest bond (to Cu)", "isotope": "63Cu", "quadrupole_coupling_size_MHz": 5.86, "highest_NQR_line_MHz": 3.09}, "Cu2": {"Vzz_1e21_V_per_m2": 1.15, "asymmetry": 0.6, "Vzz_axis": "at 73° to its shortest bond (to Cu)", "isotope": "63Cu", "quadrupole_coupling_size_MHz": 6.12, "highest_NQR_line_MHz": 3.24}}}, "ground_state": {"method": "r²SCAN", "program": "our DFT code", "energy_above_hull_meV_per_atom": 60, "magnetic_order": "none"}, "notes_on_the_results": {"notes": ["By Löwdin's projections, Cu1's d orbitals hold 9.71 electrons, and dxy + dx²−y² − (dxz + dyz)/2 − dz² is +0.02, with z along the axis of Vzz; Cu2's d orbitals hold 9.70 electrons, and dxy + dx²−y² − (dxz + dyz)/2 − dz² is +0.02, with z along the axis of Vzz. These counts move charge from anions to cations, so they compare only between sites with like neighbours, and to about 0.03 electron. A positive imbalance makes Vzz more positive, but uneven p orbitals, which aren't counted, often outweigh it.", "At Ti and Pd, a coarser mesh of k-points may change the gradient by up to a quarter, or by 0.04 × 10²¹ V/m² where it is small.", "Where the asymmetry is near 1, Vzz's sign and axis say little."]}, "run_times": {"this_property": ["Our DFT code, r²SCAN single point with electric field gradients, 2 runs (7 atoms): 23 s (1,920 k-points) and 39 s (4,224 k-points) on 16 vCPUs (AMD EPYC).", "Our DFT code, r²SCAN single point (7 atoms, 960 k-points): 13 s on 16 vCPUs (AMD EPYC).", "Together these used 20 vCPU-minutes."]}}